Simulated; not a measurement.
{"formula": "Bi6NpO12", "space_group": "R-3", "property": "relaxed structure and formation energy", "method": {"name": "r²SCAN+U (U = 1 eV on Np)", "program": "dft", "known_error": "On 18 oxides and halides of Np and Pu in our tests, each left out of the fit of its elements' energies, it missed measured formation enthalpies by 0.04 eV per atom on average, but, partly against estimated enthalpies, it put some halides 0.05 to 0.27 too low."}, "notes": ["A learned potential took the relaxation's first steps, and DFT finished it. No distortion of lower symmetry was looked for, except any that an order of spins or orbitals brings, so the crystal may be unstable against one.", "The values with spin–orbit coupling rest on a further run, with no atom moved and the spins started along c. All the others leave it out. Without spin–orbit coupling, the formation energy of a compound of Pb or Bi is probably too low.", "The hull is built from a list of measured and predicted phases of these elements, in the same method. Most of those were relaxed by a learned potential and then loosely by DFT, which in a few left the potential's cell as it was.", "The energies of the metals with a U, and of O₂, F₂ and Cl₂, each have a shift that is fitted to measured formation enthalpies.", "A label such as O1 counts that element's sites, in the structure's order.", "The formation energy is relative to rhombohedral Bi, Np's fitted energy and O₂'s fitted energy.", "Our list of phases has no other structure of this formula, so none was compared.", "The moments on neptunium are the spins alone, without the orbital moment, which opposes the spin and is usually as large or larger. The real moments on neptunium, and their order, may be quite different, or they may vanish.", "Neptunium has no stable isotope, so this crystal is radioactive.", "The formation energy isn't corrected for spin–orbit coupling.", "In our tests on NpO₂ and PuO₂, the gap in r²SCAN+U was 0.9 to 1.4 eV too narrow (against the measured gaps in McCleskey et al., J. Appl. Phys. 113, 013515, 2013).", "With spin–orbit coupling a gap in r²SCAN+U is usually too narrow, so it needn't be nearer the real one than the gap without.", "r²SCAN+U can choose the wrong magnetic order, or give one to a crystal that really has none."], "caution": "Some of these results are doubtful; see the notes after them.", "values": {"formation_energy_eV_per_atom": -1.734, "energy_above_hull_meV_per_atom": 0, "band_gap_eV": 2.38, "gap_is_direct": false, "least_direct_gap_eV": 2.39, "density_g_per_cm3": 9.04, "volume_Å3_per_atom": 16.28, "magnetic_order": "ferromagnetic", "kind_of_order_is_decided_in_this_method": false, "net_moment_μB_per_formula_unit": 1.0, "band_gap_with_spin_orbit_eV": 2.05, "dimensions_of_bonding": 1, "is_polar": false, "nearest_neighbours_Å": {"Np–O": 2.07, "Bi–O": 2.15}, "neighbours": {"Bi": "7 O (3 at 2.15 to 2.20 and 4 at 2.62 to 2.96 Å)", "Np": "6 O at 2.07 Å [NpO₆ octahedron]", "O1": "1 Np at 2.07 Å and 3 Bi (1 at 2.20, 1 at 2.92 and 1 at 2.96 Å)", "O2": "4 Bi (2 at 2.15 to 2.16 and 2 at 2.62 to 2.77 Å, the nearest two 133° apart)"}, "shortest_distances_of_other_pairs_Å": {"Bi–Bi": 3.76}, "lowest_mixture_of_other_formulas": [{"formula": "Bi2O3", "space_group": "P2_1/c", "share_of_atoms": 0.526, "formation_energy_eV_per_atom": -1.373, "structure_is_from": "the Materials Project"}, {"formula": "Bi2NpO6", "space_group": "Pca2_1", "share_of_atoms": 0.474, "formation_energy_eV_per_atom": -2.111, "structure_is_by_analogy": true}], "energy_above_that_mixture_meV_per_atom": -12}, "structure": {"cell": {"a": 10.582, "c": 9.567}, "sites": [["Bi", "18f", 0.0444, 0.2345, 0.6563], ["Np", "3a", 0, 0, 0], ["O", "18f", 0.0389, 0.1773, 0.8779], ["O", "18f", 0.0376, 0.1961, 0.385]], "relaxed_in": "r²SCAN+U (U = 1 eV on Np)", "before_relaxation": {"source": "a calculated one from the Alexandria database", "space_group": "R-3", "cell": {"a": 10.556, "c": 9.645}, "sites": [["Bi", "18f", 0.0416, 0.2403, 0.6525], ["Np", "3a", 0, 0, 0], ["O", "18f", 0.033, 0.1781, 0.8799], ["O", "18f", 0.0368, 0.2045, 0.3899]]}}, "notes_on_the_results": {"notes": ["The lowest orders that were compared lie within 1 meV per magnetic atom of each other, so in this method the crystal would order only below about 10 K, if at all, unless other pairs of spins couple more strongly.", "Through its 7 O, Bi shares edges with 8 Bi and 1 Np, and corners with 2 Bi and 1 Np. Through its 6 O, Np shares edges with 6 Bi, and corners with 6 Bi.", "The strongest bonds, judged by their lengths, form chains, and the shortest contact between those is Bi–O at 2.77 Å.", "The relaxed crystal is itself among the listed phases, one from Alexandria.", "The magnetic order is undecided, since the lowest states are too close to rank with confidence.", "Occupations of the f shells' natural orbitals, out of 1 for each spin, with U = 1 eV on Np: Np, majority 1.00, 0.38 × 2, 0.34, 0.15, 0.12 × 2 and minority 0.27 × 2, 0.24, 0.14, 0.12 × 2, 0.00. These 5f orbitals are found without spin–orbit coupling, which would mix them, so the real states are combinations of them.", "The electrons with a U may settle in several states, and this is the lowest that a search found in this cell.", "The band gap runs from the top of the valence bands at the zone-boundary point k = (0.5, 0, 0.5) in the minority spin to the bottom of the conduction bands at the zone-boundary point k = (0.5, 0, 0.5) in the other. The least direct gap within one spin lies at the zone-boundary point k = (0.5, 0, 0.5). Here k is in the reciprocal axes of the conventional cell."]}, "run_times": {"relaxation_and_ground_state": ["The learned potential PET-OMat, first guess at the structure, which DFT may not use (19 atoms): 9 s on 4 vCPUs (Intel Xeon).", "r²SCAN+U single point, 6 runs (19 atoms): from 18 s (3×3×3 k-mesh, spin-polarised, light settings) to 71 s (54 k-points, spin-polarised) on 4 vCPUs (Intel Xeon), summing to 3.5 min.", "r²SCAN+U single point, 5 runs (spin-polarised): from 16 s (38 atoms, 3×3×3 k-mesh, light settings) to 67 s (19 atoms, 54 k-points) on 16 vCPUs, summing to 3.3 min.", "r²SCAN+U search for the lowest filling of the orbitals, 2 runs (19 atoms, 3×3×3 k-mesh, spin-polarised, light settings): 25 s to 8.2 min each on 4 vCPUs (Intel Xeon).", "r²SCAN+U relaxation, 4 runs (spin-polarised): from 58 s (19 atoms, 144 k-points, 2 steps) to 2.9 min (38 atoms, 72 k-points, 2 steps) on 16 vCPUs (Intel Xeon), summing to 6.6 min.", "r²SCAN+U single point with band energies, 2 runs (19 atoms, 144 k-points, spin-polarised): 27 s (bands at 7 k-points) and 46 s (bands at 32 k-points) on 16 vCPUs (Intel Xeon).", "r²SCAN+U single point with band energies (19 atoms, 3×3×3 k-mesh, bands at 9 k-points, spin-polarised): 41 s on 4 vCPUs (Intel Xeon).", "r²SCAN+U+SOC single point with band energies, 2 runs (19 atoms, 3×3×3 k-mesh): 75 s (bands at 9 k-points) and 5.5 min (with a search for the band edges over many further k-points) on 16 vCPUs.", "Together these used 5.6 vCPU-hours."]}}